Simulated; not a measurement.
{"formula": "K3ScPu2S6", "space_group": "C2/m", "property": "magnetic ground state among collinear orders", "method": {"name": "r²SCAN+rVV10", "program": "dft", "known_error": "On compounds of Ce, Yb and the actinides in our tests, it told rightly whether a magnet has a net moment or is an antiferromagnet in 29 of 41, and gave moments to 30 of 43 that have no magnetic order."}, "notes": ["The moments are spins alone, and a site's is that within a sphere whose radius is about 0.4 of its atom's shortest bond.", "A label such as S1 counts that element's sites, in the structure's order.", "The values with spin–orbit coupling rest on a further run, with no atom moved and the spins started along c. All the others leave it out. A small change in an actinide's spin doesn't show that the coupling matters little.", "A partly filled 5f shell has several states in r²SCAN, and a calculation can end in one that is up to 0.1 eV per atom above the lowest, with another gap and another ranking of the magnetic orders.", "The moments on plutonium are the spins alone, without the orbital moment, which opposes the spin and is usually as large or larger. The real moments on plutonium, and their order, may be quite different, or they may vanish. With five 5f electrons plutonium's real moment is about 1 μB at most, and with six it is zero, so a larger spin here doesn't mean a larger real moment.", "r²SCAN puts the filled 5f levels of plutonium too high and the empty ones too low, so the real gap may be much wider than r²SCAN's.", "With spin–orbit coupling a gap in r²SCAN+rVV10 is usually too narrow, so it needn't be nearer the real one than the gap without."], "caution": "Some of these results are doubtful; see the notes after them.", "values": {"magnetic_order": "antiferromagnetic", "kind_of_order_is_decided_in_this_method": true, "net_moment_μB_per_formula_unit": 0.0, "site_moments_μB": {"Pu": [4.71, -4.71], "S1": [0.04, -0.04], "S2": [0.04, -0.04, 0.0]}, "with_spin_orbit": {"sizes_of_spin_moments_μB": {"Pu": 4.53}}, "without_it_on_the_same_k_points": {"sizes_of_spin_moments_μB": {"Pu": 4.71}}}, "structure": {"cell": {"a": 6.986, "b": 12.099, "c": 7.591, "beta": 107.86}, "sites": [["K", "2a", 0, 0, 0], ["K", "4g", 0, 0.3311, 0], ["Sc", "2d", 0, 0.5, 0.5], ["Pu", "4h", 0, 0.1664, 0.5], ["S", "4i", 0.2514, 0, 0.7018], ["S", "8j", 0.2255, 0.3418, 0.7015]], "relaxed_in": "r²SCAN+rVV10", "starting_structure": "a calculated one from the Alexandria database"}, "ground_state": {"method": "r²SCAN+rVV10", "program": "dft", "energy_above_hull_meV_per_atom": 11}, "notes_on_the_results": {"notes": ["By their coarse meshes of k-points, the list's energies can be several meV off.", "Spins are opposed in 1/3 of the Pu–Pu pairs at 4.03 Å.", "This is the lowest state found from 11 collinear starts. The list's distances and energies, per Pu, are from rougher runs with fewer k-points, on the structure relaxed from parallel spins. With the two compared states relaxed and with the full k-points, this state lies 4.4 meV per Pu below parallel spins. The list leaves out further states, from +5.5 up.", "In its magnetic order, a distortion shifts atoms by up to 0.02 Å, which is averaged out in the structure that is given.", "The ground state's band edges weren't searched for again with spin–orbit coupling, so its gap with that may be too wide."]}}